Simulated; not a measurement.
{"formula": "HfNiP", "space_group": "Pnma", "property": "electric field gradients and quadrupole couplings", "method": {"name": "r²SCAN", "program": "our DFT code", "known_error": "In our tests on 74 crystals, 83 quadrupole couplings of various elements lay typically 10% from the measured ones, and within 25% four times in five, though small ones can be far off."}, "notes": ["The gradients are for atoms at rest. Vzz is the tensor's principal value of largest size. A coupling is the size of eQVzz/h, for the isotope's tabulated quadrupole moment Q (Stone, IAEA, INDC(NDS)-0833, 2021).", "Spin–orbit coupling is left out, which can move the gradients at and beside Hf. In our tests it moved some heavy elements' by next to nothing, and Bi's in Bi₂Se₃ by over half.", "The gradient at Ni is less sure than the known error says. In our repeats of gradients over 0.3 × 10²¹ V/m² that passed our other checks, our DFT code's and VASP's sizes differed by over a quarter at 17 of 48 sites of Ni and 12 of 44 of Ir, against 4% of all others.", "The remaining notes are on the crystal's structure and ground state.", "A real form can lie above another if it is made at high pressure or temperature. DFT can also misrank two forms, as r²SCAN puts rutile above anatase, and hcp Co above bcc."], "caution": "Some of these results are doubtful; see the notes after them.", "structure": {"cell": {"a": 6.281, "b": 3.686, "c": 7.098}, "sites": [["Hf", "4c", 0.0186, 0.25, 0.1834], ["Ni", "4c", 0.1561, 0.25, 0.568], ["P", "4c", 0.279, 0.25, 0.889]], "relaxed_in": "r²SCAN", "starting_structure": "a calculated one from the Materials Project"}, "values": {"sites": {"Hf": {"Vzz_1e21_V_per_m2": 6.16, "asymmetry": 0.06, "Vzz_axis": "along b", "isotope": "177Hf", "quadrupole_coupling_size_MHz": 502, "highest_NQR_line_MHz": 107}, "Ni": {"Vzz_1e21_V_per_m2": 2.01, "asymmetry": 0.08, "isotope": "61Ni", "quadrupole_coupling_size_MHz": 7.87, "highest_NQR_line_MHz": 3.94}, "P": {"Vzz_1e21_V_per_m2": 4.02, "asymmetry": 0.18}}}, "ground_state": {"method": "r²SCAN", "program": "our DFT code", "energy_above_hull_meV_per_atom": 47, "magnetic_order": "none"}, "notes_on_the_results": {"notes": ["At Ni and P, a coarser mesh of k-points may change the gradient by up to a quarter, or by 0.04 × 10²¹ V/m² where it is small.", "The remaining notes are on the crystal's structure and ground state.", "The crystal lies 47 meV per atom above another structure of this formula, one from Alexandria in space group P-6m2."]}, "run_times": {"this_property": ["Our DFT code, r²SCAN single point with electric field gradients (12 atoms, 1,176 k-points): 16 s on 16 vCPUs (AMD EPYC).", "Our DFT code, r²SCAN single point with electric field gradients (12 atoms, 540 k-points): 27 s on 4 vCPUs (AMD EPYC).", "Together these used 6.1 vCPU-minutes."]}}